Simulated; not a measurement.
{"formula": "SeS", "space_group": "C2", "property": "Seebeck coefficient against doping and temperature", "of": {"carriers": "electrons"}, "method": {"name": "Boltzmann equation at a constant relaxation time, on r²SCAN's bands with spin–orbit coupling and without rVV10", "program": "The DFT code and BoltzTraP2 26.3.1", "known_error": "In our only tests with gaps over 1 eV in r²SCAN, on three oxides and TiCoSb, whose gaps reach 2.2 eV, it fell short of all 14 measured coefficients, typically by a third."}, "notes": ["BoltzTraP2 interpolated the bands from 634 k-points that symmetry leaves distinct, and misses further points near the edges by about 1 meV.", "Each mass is that of one parabolic band with as many electrons and the same conductivity or Seebeck coefficient.", "The values without an axis are for grains of all orientations side by side. In so low a symmetry the axes are the conductivity's principal ones, which are found anew at each doping and temperature.", "While one sign of carrier conducts, the coefficient depends on how the relaxation time changes with energy, and not on its length. The second set of values has scattering in proportion to the density of states, which in doped crystals missed measurements by more, nearly always falling short, and sometimes had the wrong sign.", "Doping only moves the Fermi level in the static crystal's bands, which is crude at 10²¹ per cm³. Phonon drag and polarons are left out, and whether the crystal can be so doped or so heated isn't calculated.", "The remaining notes are on the crystal's structure and ground state.", "The gap in r²SCAN+rVV10 is typically 20 to 30% too narrow, by our tests."], "caution": "Some of these results are doubtful; see the notes after them.", "structure": {"cell": {"a": 5.407, "b": 8.288, "c": 4.858, "beta": 94.71}, "sites": [["Se", "4c", 0.1917, 0, 0.4232], ["S", "4c", 0.171, 0.7974, 0.0883]], "relaxed_in": "r²SCAN+rVV10", "starting_structure": "a calculated one from the Alexandria database"}, "values": {"net_doping_per_cm3": [1e+18, 1e+19, 1e+20, 1e+21], "seebeck_coefficient_microvolt_per_K": {"300 K": [-591, -395, -216, -73], "600 K": [-700, -502, -308, -135], "900 K": [-758, -560, -364, -180]}, "seebeck_coefficient_with_scattering_by_density_of_states_microvolt_per_K": {"300 K": [-481, -288, -128, -52], "600 K": [-618, -421, -235, -92], "900 K": [-690, -492, -298, -131]}, "seebeck_coefficient_by_axis_microvolt_per_K": {"best conducting": {"300 K": [-588, -392, -213, -72], "600 K": [-698, -500, -305, -133], "900 K": [-756, -558, -361, -178]}, "second": {"300 K": [-563, -368, -190, -80], "600 K": [-681, -484, -291, -141], "900 K": [-773, -575, -377, -183]}, "third": {"300 K": [-664, -466, -269, -67], "600 K": [-731, -533, -334, -133], "900 K": [-751, -553, -358, -183]}}, "conductivity_over_relaxation_time_1e18_per_ohm_m_s": {"300 K": [0.031, 0.31, 3.0, 26], "600 K": [0.027, 0.27, 2.7, 25], "900 K": [0.026, 0.26, 2.5, 24]}, "conductivity_over_relaxation_time_by_axis_1e18_per_ohm_m_s": {"best conducting": {"300 K": [0.057, 0.57, 5.4, 46], "600 K": [0.049, 0.49, 4.9, 44], "900 K": [0.046, 0.45, 4.5, 43]}, "second": {"300 K": [0.025, 0.24, 2.2, 17], "600 K": [0.018, 0.18, 1.7, 17], "900 K": [0.016, 0.16, 1.6, 16]}, "third": {"300 K": [0.012, 0.12, 1.3, 14], "600 K": [0.015, 0.15, 1.6, 14], "900 K": [0.016, 0.16, 1.5, 14]}}, "undoped_seebeck_coefficient_microvolt_per_K": {"900 K": -276}, "undoped_seebeck_coefficient_with_scattering_by_density_of_states_microvolt_per_K": {"900 K": -292}, "undoped_seebeck_coefficient_by_axis_microvolt_per_K": {"best conducting": {"900 K": -641}, "second": {"900 K": 291}, "third": {"900 K": -487}}, "undoped_conductivity_over_relaxation_time_1e18_per_ohm_m_s": {"900 K": 0.00035}, "undoped_conductivity_over_relaxation_time_by_axis_1e18_per_ohm_m_s": {"best conducting": {"900 K": 0.00048}, "second": {"900 K": 0.00038}, "third": {"900 K": 0.00018}}, "undoped_carriers_of_each_sign_per_cm3": {"900 K": 8500000000000000.0}, "fermi_level_above_the_conduction_band_bottom_eV": {"300 K": [-0.1, -0.04, 0.03, 0.15], "600 K": [-0.28, -0.16, -0.03, 0.13], "900 K": [-0.47, -0.3, -0.11, 0.1]}, "conductivity_mass_in_electron_masses": {"300 K": [0.9, 0.91, 0.94, 1.1], "600 K": [1.0, 1.0, 1.0, 1.1], "900 K": [1.1, 1.1, 1.1, 1.2]}, "seebeck_mass_in_electron_masses": {"300 K": [2.1, 2.2, 2.4, 2.5], "600 K": [2.5, 2.5, 2.5, 2.6], "900 K": [2.6, 2.6, 2.6, 2.7]}, "highest_power_factor_over_relaxation_time_1e10_W_per_m_K2_s": {"300 K": 17, "600 K": 46, "900 K": 79}, "doping_at_that_power_factor_per_cm3": {"300 K": 3e+20, "600 K": 1e+21, "900 K": 1e+21}, "seebeck_coefficient_at_that_power_factor_microvolt_per_K": {"300 K": -134, "600 K": -135, "900 K": -180}, "gap_of_these_bands_eV": 1.71}, "ground_state": {"method": "r²SCAN+rVV10", "program": "dft", "energy_above_hull_meV_per_atom": 46, "magnetic_order": "none"}, "notes_on_the_results": {"notes": ["The bands have a gap of 1.71 eV, against a gap of 1.74 eV without spin–orbit coupling.", "Within 0.3 eV of their bottom, the conduction bands have minima at a point near k = (0.17, 0, 0) (2 valleys, in one spin–orbit branch), at the zone-boundary point k = (0.5, 0.5, 0) (2 valleys, in one spin–orbit branch, 0.06 eV higher), at Γ (one valley, 0.18 eV higher), at a point near k = (0.43, 0.36, −0.02) (4 valleys, in one spin–orbit branch, 0.26 eV higher) and further off at other points. Here k is in the reciprocal axes of the conventional cell. Valleys with a barrier of under 15 meV between them count as one. Where the coupling parts the spins, a valley that is named for a point may lie beside it.", "The undoped values hang on the gap, and the coefficient above all on the assumption that electrons and holes have the same relaxation time. At 900 K they hold only for a perfect crystal, since a real one's defects can outnumber so few carriers. At 900 K the coefficient can be tens of μV/K off, since the sums count no state over 18 kT from the Fermi level. At 300 and 600 K the gap is too wide for the sums to give them.", "The highest power factor is sought among the dopings of 10¹⁷ to 10²¹ per cm³ that give the coefficient the carriers' own sign, and leave the Fermi level within 0.5 eV of the gap. At 600 and 900 K it is still rising at one of those limits."]}, "run_times": {"this_property": ["r²SCAN single point, 2 runs (4 atoms): 8 s (96 k-points) and 10 s (360 k-points) on 4 vCPUs (AMD EPYC).", "r²SCAN single point with band energies, 4 runs (4 atoms, 96 k-points): from 8 s (bands at 25 k-points) to 17 s (bands at 178 k-points) on 4 vCPUs (AMD EPYC), summing to 45 s.", "r²SCAN+SOC single point with band energies, 3 runs (4 atoms, 96 k-points): from 14 s (bands at 109 k-points) to 18 s (bands at 293 k-points) on 16 vCPUs (AMD EPYC), summing to 48 s.", "BoltzTraP2, band interpolation and Boltzmann transport (4 atoms, 12 bands, 634 irreducible k-points): 15 s on 4 vCPUs (AMD EPYC).", "BoltzTraP2, band interpolation and search for valleys (4 atoms, 12 bands, 634 irreducible k-points): 10 s on 4 vCPUs (AMD EPYC).", "Together these used 19 vCPU-minutes."]}}